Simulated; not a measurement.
{"formula": "CaCr3(BO3)4", "space_group": "R32", "property": "magnetic moments under pressure", "method": {"name": "r²SCAN+U (U = 1 eV on Cr), from cells of slightly less and more volume with the shape and atoms relaxed, at 0 K", "program": "dft", "known_error": "In our tests of r²SCAN on three strongly magnetic metals, the net moment's fall with pressure was within 12% of the measured one in two of them, but three times too small in YFe₂, and in 29 crystals whose d ln m/d ln V was 1 or more, another meta-GGA found no magnetic order in half, and typically differed by a factor of two in the rest."}, "notes": ["The remaining notes are on the crystal's structure and ground state.", "r²SCAN+U can choose the wrong magnetic order, or give one to a crystal that really has none."], "caution": "The crystal's structure or ground state is in some doubt; see the notes after the results.", "structure": {"cell": {"a": 9.474, "c": 7.409}, "sites": [["Ca", "3a", 0, 0, 0], ["Cr", "9d", 0.5533, 0, 0], ["B", "3b", 0, 0, 0.5], ["B", "9e", 0.4433, 0, 0.5], ["O", "9e", 0.5897, 0, 0.5], ["O", "9e", 0.8543, 0, 0.5], ["O", "18f", 0.0289, 0.216, 0.1907]], "relaxed_in": "r²SCAN+U (U = 1 eV on Cr)", "starting_structure": "a calculated one from the Alexandria database"}, "values": {"log_moment_slope_with_log_volume": 0.38, "hydrostatic_bulk_modulus_GPa": 172}, "ground_state": {"method": "r²SCAN+U", "program": "dft", "energy_above_hull_meV_per_atom": 40, "magnetic_order": "ferromagnetic"}, "notes_on_the_results": {"notes": ["With 2% less and more volume (steps of 0.02 in ln V), and the shape and atoms relaxed, in the same magnetic order, the pressure changes by +3.59 and −3.28 GPa, which is a bulk modulus of 172 GPa. Each 1% of volume changes a by 0.20% and c by 0.61%.", "The integral of the spin density's size, which is 0.44 μB per atom, changes by −0.72% when squeezed and by +0.79% when stretched, so d ln m/d ln V is 0.38. The net moment doesn't change.", "The remaining notes are on the crystal's structure and ground state.", "The ground state's Fermi level lies about 0.3 eV below a gap of about 2.7 eV, with 1 hole between them for every 20 atoms. A functional without exact exchange, or a high symmetry, can spread out a carrier that the real crystal traps.", "The crystal comes out as a metal with its U, which suits insulators: a U favours moments, and an order of charges or orbitals that would open a gap can be missed."]}, "run_times": {"this_property": ["r²SCAN+U relaxation in a fixed cell, 5 runs (20 atoms, 8×8×8 k-mesh, spin-polarised): from 36 s (2 steps) to 94 s (4 steps) on 16 vCPUs, summing to 4.7 min."]}}